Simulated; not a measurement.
{"formula": "Sc3Rh4Cu", "space_group": "R-3m", "property": "plasma frequency and Fermi velocity", "method": {"name": "r²SCAN", "program": "The DFT code and BoltzTraP2 26.3.1", "known_error": "In our tests on 28 metals, its plasma frequencies missed the measured ones by 13% in the median and were mostly too high, most of all in the magnets Fe and FeSn, at 1.7 and 2.6 times the measured."}, "notes": ["BoltzTraP2 interpolated the bands from 1248 irreducible k-points. The sums over the Fermi surface are at 300 K, without spin–orbit coupling. The plasma frequency is Drude's, unscreened. All electrons are taken to have one mean free path λ, which isn't calculated. Correlations that make electrons heavier are left out."], "structure": {"cell": {"a": 4.437, "c": 21.723}, "sites": [["Sc", "3a", 0, 0, 0], ["Sc", "6c", 0, 0, 0.2427], ["Rh", "6c", 0, 0, 0.1231], ["Rh", "6c", 0, 0, 0.3758], ["Cu", "3b", 0, 0, 0.5]], "relaxed_in": "r²SCAN", "starting_structure": "a calculated one from the Alexandria database"}, "values": {"plasma_frequency_eV": 4.06, "rms_fermi_velocity_1e5_m_per_s": 4.8, "resistivity_times_mean_free_path_1e-16_ohm_m2": 15.9, "lowest_plasma_frequency_eV": 3.88, "highest_plasma_frequency_eV": 4.14, "resistivity_times_mean_free_path_along_best_axis_1e-16_ohm_m2": 15.8, "resistivity_times_mean_free_path_along_worst_axis_1e-16_ohm_m2": 16.1}, "ground_state": {"method": "r²SCAN", "program": "dft", "energy_above_hull_meV_per_atom": 0, "magnetic_order": "none"}, "notes_on_the_results": {"notes": ["The plasma frequency is 4.14 eV in the ab plane and 3.88 along c, with a root mean square of 4.06. On their own k-mesh, these sums have 0.42 states per eV and atom at the Fermi level.", "The resistivity times λ is 15.8 × 10⁻¹⁶ Ω m² in the ab plane and 16.1 along c, with a harmonic mean of 15.9."]}, "run_times": {"this_property": ["r²SCAN single point with band energies, 2 runs (8 atoms, 392 k-points): 13 s (bands at 88 k-points) and 19 s (bands at 169 k-points) on 4 vCPUs (AMD EPYC).", "r²SCAN single point with band energies, 5 runs (8 atoms, 392 k-points): from 11 s (bands at 512 k-points) to 19 s (bands at 1,248 k-points) on 16 vCPUs (AMD EPYC), summing to 67 s.", "BoltzTraP2, band interpolation and Boltzmann transport, 4 runs (8 atoms, 3 bands): from 5 s (88 irreducible k-points) to 11 s (1,248 irreducible k-points) on 4 vCPUs (Intel Xeon), summing to 28 s.", "Together these used 22 vCPU-minutes."]}}